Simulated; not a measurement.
{"formula": "Rb3Ac3PuO8", "space_group": "R-3m", "property": "magnetic ground state among collinear orders", "method": {"name": "r²SCAN", "program": "dft", "known_error": "On compounds of Ce, Yb and the actinides in our tests, it told rightly whether a magnet has a net moment or is an antiferromagnet in 29 of 41, and gave moments to 30 of 43 that have no magnetic order."}, "notes": ["The moments are spins alone, and a site's is that within a sphere whose radius is about 0.4 of its atom's shortest bond.", "A label such as O2 counts that element's sites, in the structure's order.", "The values with spin–orbit coupling rest on a further run, with no atom moved and the spins started along c. All the others leave it out. A small change in an actinide's spin doesn't show that the coupling matters little.", "A partly filled 5f shell has several states in r²SCAN, and a calculation can end in one that is up to 0.1 eV per atom above the lowest, with another gap and another ranking of the magnetic orders.", "The moments on plutonium are the spins alone, without the orbital moment, which opposes the spin and is usually as large or larger. The real moments on plutonium, and their order, may be quite different, or they may vanish.", "r²SCAN puts the filled 5f levels of plutonium too high and the empty ones too low, so the real gap may be much wider than r²SCAN's, as it was by 1.5 to 2 eV in our tests of three dioxides.", "With spin–orbit coupling a gap in r²SCAN is usually too narrow, so it needn't be nearer the real one than the gap without."], "caution": "Some of these results are doubtful; see the notes after them.", "structure": {"cell": {"a": 7.581, "c": 19.786}, "sites": [["Rb", "9d", 0.5, 0, 0.5], ["Ac", "9e", 0.5, 0, 0], ["Pu", "3a", 0, 0, 0], ["O", "6c", 0, 0, 0.2716], ["O", "18h", 0.1508, 0.8492, 0.0564]], "relaxed_in": "r²SCAN", "starting_structure": "a calculated one from the Alexandria database"}, "values": {"magnetic_order": "ferromagnetic", "kind_of_order_is_decided_in_this_method": false, "net_moment_μB_per_formula_unit": 4.0, "magnetisation_T": 0.14, "site_moments_μB": {"Pu": 3.59, "O2": -0.02}, "with_spin_orbit": {"sizes_of_spin_moments_μB": {"Pu": 3.41}, "net_spin_moment_μB_per_formula_unit": 3.85}, "without_it_on_the_same_k_points": {"sizes_of_spin_moments_μB": {"Pu": 3.59}, "net_spin_moment_μB_per_formula_unit": 4.0}, "list_of_orders_from_another_structure_or_filling": [{"order": "spins opposed in 2/3 of the Pu–Pu pairs at 7.59 Å and 1/3 at 7.91 Å", "energy_meV_per_magnetic_atom": -32}, {"order": "spins opposed in 2/3 of the Pu–Pu pairs at 7.59 Å and 2/3 at 7.91 Å", "energy_meV_per_magnetic_atom": -32}, {"order": "spins opposed in none of the Pu–Pu pairs at 7.59 Å and all at 7.91 Å", "energy_meV_per_magnetic_atom": 0.0}, {"order": "parallel spins", "energy_meV_per_magnetic_atom": 0}]}, "ground_state": {"method": "r²SCAN", "program": "dft", "energy_above_hull_meV_per_atom": 36}, "notes_on_the_results": {"notes": ["By their coarse meshes of k-points, the list's energies can be several meV off.", "The magnetic order is undecided, since the lowest states are too close to rank with confidence. One of them has opposed spins and no net moment, and the values are for another.", "This is the lowest state found from four collinear starts. The list's distances and energies, per Pu, are from rougher runs with fewer k-points, on the structure to which parallel spins first relaxed. With the two compared states relaxed and with the full k-points, the best other state lies 0.5 meV per Pu higher. The gap depends on the order: in r²SCAN and on the same k-points, another state, with opposed spins and no net moment, has a gap that is 0.11 eV wider.", "Parallel spins gain 38 meV per Pu by a distortion that changes the crystal's symmetry, to which an opposed order led, and the comparison allows for that. Much of that gain may come from another filling of the f orbitals, and not from the atoms' moves.", "A distortion to a lower symmetry shifts atoms by up to 0.01 Å, which is averaged out in the structure that is given.", "The list is from before parallel spins gained 38 meV per Pu, so its differences hold much of that gain, and aren't couplings of the spins.", "A run with spin–orbit coupling can settle in several states, so it was started both afresh and from the saved density of a run without the coupling. The start from the density gives the values with the coupling, since it ended 55 meV per Pu atom below the fresh start, which had a gap of 1.35 eV. These starts can't rule out a still lower state. Each run that read the density was on the DFT code, and its time includes a repeat of the run that saved it."]}}